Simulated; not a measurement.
{"formula": "(NH4)2NaRh(NO2)6", "space_group": "Fm-3", "property": "spin–orbit splittings at the band edges", "method": {"name": "r²SCAN with spin–orbit coupling", "program": "dft", "known_error": "In our tests on 11 semiconductors with no atom heavier than tellurium, r²SCAN's split-off energies were typically 5% under the measured ones (in Carrier and Wei, arXiv:cond-mat/0403409), while its gaps are usually too narrow, and its spin splittings have had only one test against measurement (Sakano et al., arXiv:1205.3005)."}, "notes": ["The bands, and so the gap, were made self-consistent with spin–orbit coupling, with no atom moved.", "The crystal has an inversion, which with time reversal keeps every level twofold, so no band's spins are split.", "The remaining notes are on the crystal's structure and ground state.", "In our tests on compounds of Rh, Ir, Pd, Pt or Au with oxygen or a halogen, the gap in r²SCAN was typically 30 to 50% narrower than HSE06's, which may itself be too wide."], "values": {"r²SCAN_gap_without_the_coupling_eV": 3.06, "r²SCAN_gap_with_the_coupling_eV": 3.05, "valence_top_at": "L", "conduction_bottom_at": "X", "valence_spin_splitting_meV": 0, "valence_spin_splitting_coefficient_α_eV_Å": 0, "conduction_spin_splitting_meV": 0, "conduction_spin_splitting_coefficient_α_eV_Å": 0}, "structure": {"cell": {"a": 10.509}, "sites": [["Na", "4a", 0, 0, 0], ["Rh", "4b", 0.5, 0.5, 0.5], ["N", "8c", 0.25, 0.25, 0.25], ["N", "24e", 0.3039, 0, 0], ["H", "32f", 0.306, 0.306, 0.306], ["O", "48h", 0, 0.1018, 0.2451]], "relaxed_in": "r²SCAN", "starting_structure": "a calculated one from the Materials Project"}, "ground_state": {"method": "r²SCAN", "program": "dft", "energy_above_hull_meV_per_atom": 185, "magnetic_order": "none"}, "notes_on_the_results": {"notes": ["Without the coupling, neither edge is a threefold level that lies clear of the other bands, so no split-off energy is given."]}, "run_times": {"this_property": ["r²SCAN+SOC single point with band energies (30 atoms, 3×3×3 k-mesh, with a search for the band edges over many further k-points): 8 s on 16 vCPUs (AMD EPYC)."]}}